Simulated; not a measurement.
{"formula": "DyAg(C2O4)(SO4)·H2O", "space_group": "C2/m", "property": "electronic permittivity and Born charges", "method": {"name": "HSE06 perturbation theory, with the ions held, on the structure from r²SCAN+rVV10", "program": "our DFT code", "known_error": "In our tests of HSE06 on 19 crystals without moments, the electronic permittivity was typically 2% from the measured one, and at worst 35% too low, but no tested crystal was molecular or hydrogen-bonded or had 4f in the core."}, "notes": ["The indices and the reflectance, at normal incidence, hold well below the gap and above the vibrations, and the polarisability is by Clausius and Mossotti's relation. A single permittivity is a mean over directions, and the single index and the reflectance follow from the mean electronic permittivity. The principal indices are listed lowest first, and the birefringence is their spread.", "Tensors have x along a and y in the plane of a and b, and a Born tensor is that of the atom at its site's listed position, with a row for each direction of the field. An element's sites are numbered in the structure's order.", "The remaining notes are on the crystal's structure and ground state.", "Dy is calculated as trivalent, with its 4f electrons held in the core, so their moment and levels are left out. Its PAW file is pslibrary's, regenerated with an added f projector that was set by agreement with VASP.", "r²SCAN+rVV10 puts Cu's and Ag's filled d levels too high, so such a compound's gap is typically 0.8 to 1.5 eV too narrow, and can close."], "caution": "Some of these results are doubtful; see the notes after them.", "structure": {"cell": {"a": 13.518, "b": 6.853, "c": 8.991, "beta": 116.37}, "sites": [["Ag", "4i", 0.0822, 0, 0.1675], ["Dy", "4i", 0.2443, 0, 0.7626], ["H", "4i", 0.3036, 0, 0.4815], ["H", "4i", 0.4169, 0, 0.642], ["C", "4g", 0, 0.3899, 0], ["C", "4i", 0.018, 0, 0.4303], ["S", "4i", 0.3286, 0, 0.2034], ["O", "4i", 0.0564, 0, 0.7162], ["O", "4i", 0.1199, 0, 0.4726], ["O", "4i", 0.2564, 0, 0.0222], ["O", "4i", 0.3366, 0, 0.6014], ["O", "4i", 0.4447, 0, 0.2394], ["O", "8j", 0.0901, 0.3081, 0.0889], ["O", "8j", 0.1985, 0.3267, 0.7216]], "relaxed_in": "r²SCAN+rVV10", "starting_structure": "a calculated one from the Materials Project"}, "values": {"electronic_permittivity": 2.72, "refractive_index": 1.65, "principal_refractive_indices": [1.617, 1.624, 1.708], "birefringence": 0.091, "reflectance_below_the_gap": 0.06, "electronic_polarisability_Å3_per_formula_unit": 16.3, "electronic_permittivity_tensor": [[2.8, 0, 0.14], [0, 2.62, 0], [0.14, 0, 2.76]], "born_charges_e": [{"site": "Ag", "mean": 1.25, "tensor": [[1.23, 0, -0.2], [0, 1.42, 0], [-0.29, 0, 1.1]]}, {"site": "Dy", "mean": 4.07, "tensor": [[4.15, 0, 0.66], [0, 3.96, 0], [0.48, 0, 4.11]]}, {"site": "H1", "mean": 0.56, "tensor": [[0.42, 0, -0.1], [0, 0.42, 0], [-0.04, 0, 0.85]]}, {"site": "H2", "mean": 0.66, "tensor": [[1.05, 0, 0.49], [0, 0.37, 0], [0.37, 0, 0.56]]}, {"site": "C1", "mean": 1.62, "tensor": [[2.06, 0, 0.87], [0, 1.22, 0], [1.02, 0, 1.59]]}, {"site": "C2", "mean": 1.57, "tensor": [[2.05, 0, 0.88], [0, 0.45, 0], [0.94, 0, 2.21]]}, {"site": "S", "mean": 3.83, "tensor": [[4.04, 0, -0.37], [0, 3.87, 0], [-0.02, 0, 3.59]]}, {"site": "O1", "mean": -1.46, "tensor": [[-1.72, 0, -0.72], [0, -0.58, 0], [-0.38, 0, -2.08]]}, {"site": "O2", "mean": -1.48, "tensor": [[-1.98, 0, -0.39], [0, -0.55, 0], [-0.77, 0, -1.9]]}, {"site": "O3", "mean": -1.65, "tensor": [[-1.2, 0, 0.17], [0, -0.94, 0], [0.05, 0, -2.8]]}, {"site": "O4", "mean": -1.17, "tensor": [[-1.46, 0, 0.04], [0, -0.74, 0], [0.06, 0, -1.29]]}, {"site": "O5", "mean": -1.49, "tensor": [[-2.51, 0, -0.24], [0, -0.9, 0], [-0.26, 0, -1.07]]}, {"site": "O6", "mean": -1.42, "tensor": [[-1.63, 0.21, -0.78], [0, -1.4, 0.18], [-0.78, 0.29, -1.22]]}, {"site": "O7", "mean": -1.74, "tensor": [[-1.43, 0.55, 0.23], [0.6, -2.6, -0.31], [0.19, -0.4, -1.2]]}]}, "ground_state": {"method": "r²SCAN+rVV10", "program": "our DFT code", "energy_above_hull_meV_per_atom": 53, "magnetic_order_without_4f_moments": "none"}, "notes_on_the_results": {"notes": ["The structure's stability wasn't tested in HSE06. In r²SCAN+rVV10 a vibration at Γ is imaginary, at 235i cm⁻¹."]}, "run_times": {"this_property": ["Our DFT code, HSE06 single point (32 atoms, 12 k-points): 1.9 min on 16 vCPUs (Intel Xeon).", "Our DFT code, HSE06 DFPT permittivity and Born charges with their ground state (32 atoms, 12 k-points): 16 min on 16 vCPUs (Intel Xeon).", "Together these used 4.8 vCPU-hours."]}}